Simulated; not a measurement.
{"formula": "TiRuRhGa", "space_group": "F-43m", "property": "plasma frequency and Fermi velocity", "method": {"name": "r²SCAN", "program": "The DFT code and BoltzTraP2 26.3.1", "known_error": "In our tests on 28 metals, its plasma frequencies missed the measured ones by 13% in the median and were mostly too high, most of all in the magnets Fe and FeSn, at 1.7 and 2.6 times the measured."}, "notes": ["BoltzTraP2 interpolated the bands from 752 irreducible k-points. The sums over the Fermi surface are at 300 K, without spin–orbit coupling. The plasma frequency is Drude's, unscreened. All electrons are taken to have one mean free path λ, which isn't calculated. Correlations that make electrons heavier are left out."], "caution": "Some of these results are doubtful; see the notes after them.", "values": {"plasma_frequency_eV": 1.11, "rms_fermi_velocity_1e5_m_per_s": 3.03, "resistivity_times_mean_free_path_1e-16_ohm_m2": 138}, "structure": {"cell": {"a": 6.054}, "sites": [["Ti", "4a", 0, 0, 0], ["Ru", "4c", 0.25, 0.25, 0.25], ["Rh", "4d", 0.75, 0.75, 0.75], ["Ga", "4b", 0.5, 0.5, 0.5]], "relaxed_in": "r²SCAN", "starting_structure": "a calculated one from the Alexandria database"}, "ground_state": {"method": "r²SCAN", "program": "dft", "energy_above_hull_meV_per_atom": 0, "magnetic_order": "none"}, "notes_on_the_results": {"notes": ["In this method it has few carriers, whose number rests on a slight overlap of the bands, so these figures are only rough."]}, "run_times": {"this_property": ["r²SCAN single point with band energies, 7 runs (4 atoms, 9×9×9 k-mesh): from 7 s (bands at 56 k-points) to 19 s (bands at 752 k-points) on 4 vCPUs (AMD EPYC), summing to 80 s.", "BoltzTraP2, band interpolation and Boltzmann transport, 4 runs (4 atoms, 5 bands): from 6 s (56 irreducible k-points) to 11 s (752 irreducible k-points) on 4 vCPUs (Intel Xeon), summing to 30 s.", "Together these used 7.3 vCPU-minutes."]}}